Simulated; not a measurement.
{"formula": "AgSbS2", "space_group": "C2/c", "property": "core-level binding energy in X-ray photoemission", "of": {"line": "S 2p3/2"}, "method": {"name": "HSE06 without the valence electrons' spin–orbit coupling, with a core electron taken out of one atom in a supercell of 48 atoms, and the valence electrons relaxed (ΔSCF)", "program": "dft", "known_error": "In our tests without moments, this calculation in HSE06 missed 25 measured lines of B to Ti by 0.45 eV on average, mostly on the low side."}, "notes": ["The hole leaves the supercell charged. The DFT code adds 0.23 eV for its periodic images, with the electrons' permittivity of 7.6 to 9.5 that it gives in r²SCAN.", "Counted from the valence band's top, an energy tells as much of that top as of the atom's charge, and a spectrum that is counted from the Fermi level would lie higher.", "The sites of S are numbered as the structure lists them, and a value without a site is the mean over its atoms.", "The energies are the calculation's own, with no measured line to set their scale. In the supercell, the DFT code's search for a lower state of the electrons was off. Satellites, vibrations and surfaces are left out.", "The remaining notes are on the crystal's structure and ground state.", "r²SCAN puts Cu's and Ag's filled d levels too high, so such a compound's gap is typically 0.6 to 1.1 eV too narrow, and can close."], "caution": "The crystal's structure or ground state is in some doubt; see the notes after the results.", "values": {"binding_energy_from_the_valence_band_top_eV": 160.51, "binding_energy_from_the_valence_band_top_by_site_eV": {"S1": 160.39, "S2": 160.62}, "counted_from": "the valence band's top"}, "structure": {"cell": {"a": 12.796, "b": 4.627, "c": 13.274, "beta": 98.65}, "sites": [["Ag", "4a", 0, 0, 0], ["Ag", "4e", 0, 0.4918, 0.25], ["Sb", "8f", 0.2451, 0.0244, 0.8722], ["S", "8f", 0.1087, 0.3075, 0.4142], ["S", "8f", 0.1439, 0.1522, 0.699]], "relaxed_in": "r²SCAN", "starting_structure": "a measured one from the Crystallography Open Database"}, "ground_state": {"method": "r²SCAN", "program": "dft", "energy_above_hull_meV_per_atom": 0, "magnetic_order": "none"}, "notes_on_the_results": {"notes": ["The same calculation in plain r²SCAN gives a mean of 162.91 eV. Part of that difference is the core's own, and alike in all of the element's crystals.", "The remaining notes are on the crystal's structure and ground state.", "Learned potentials relaxed some other structures of this formula and put them higher, and DFT didn't calculate them, so one may still be lower."]}, "run_times": {"this_property": ["HSE06 single point (16 atoms, 24 k-points): 27 s on 16 vCPUs (AMD EPYC).", "r²SCAN DFPT permittivity and Born charges with their ground state (16 atoms, 60 k-points, further k-points of its own for the field's response): 50 s on 16 vCPUs (AMD EPYC).", "pydefect, image-charge correction: 1 s on 4 vCPUs (AMD EPYC).", "HSE06 ΔSCF core-level binding energy from a ground state and a spin-polarised core-hole run, 2 runs (48 atoms, 8 k-points): 39 to 46 min each on 32 vCPUs (Intel Xeon).", "r²SCAN single point (16 atoms, 24 k-points): 11 s on 4 vCPUs (AMD EPYC).", "r²SCAN ΔSCF core-level binding energy from a ground state and a spin-polarised core-hole run, 2 runs (48 atoms, 8 k-points): 98 s to 1.7 min each on 16 vCPUs (AMD EPYC).", "Together these used 47 vCPU-hours."]}}